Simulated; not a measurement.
{"material": "amorphous Y₀.₉Al₀.₁O₁.₂₉N₀.₁₄ on 4H-SiC", "family": "amorphous insulators on GaN and silicon carbide", "design": {"channel": "4H-SiC", "host": "Y", "guest": "Al", "share": 0.1, "nitrogen": 0.1}, "what": "one cell of amorphous Y₀.₉Al₀.₁O₁.₂₉N₀.₁₄", "formula": "Al4Y38N6O54", "method": "Quenched from the melt with the learned potential PET-MAD, which also gave the vibrations, and relaxed with its cell in r²SCAN (our DFT code). The gap with vibrations is from one snapshot, so its difference from the gap at rest is noisy. A gap is at Γ. It passes over one filled level for every 20 anions, and up to as many empty ones that are spread over fewer than ten atoms. The optical permittivity is from r²SCAN in VASP.", "check_against_measurements": {"summary": "Barriers for holes were compared with 18 photoemission values from three groups, mostly of simple oxides on GaN. A change of insulator within one group's values was 0.63 eV off, against 1.03 eV for predicting no change, but among the metal oxides alone it was hardly better than predicting no change. Barriers for electrons failed the same check (1.6 eV off, no better than no change), and oxynitrides, the interface's own dipole and the other properties are unchecked.", "properties": {"barrier for holes": {"bar": "missed, with an error in a change of 0.63 eV, where 0.5 was allowed and predicting no change gives 1.03", "least_change_taken_as_resolved": "0.65 eV"}}, "failed": {"barrier for electrons": "an error in a change of 1.63 eV, against a bar of 0.50 and 1.60 for predicting no change"}}, "known_limit": "Against 12 measured cases on GaN and SiC, ten of this method's conduction edges were within about 0.8 eV, as often high as low. MgO's was about 3 eV too low, and that of an oxide of Al and Ti 1.5 eV too high. So a change in the barrier for electrons between insulators was no better than predicting none.", "caveats": ["By our own rule, a cell is partly crystallised if its cations' strongest Bragg peak is over half a perfect crystal's. Glassy ones have 0.15 to 0.4 of it, and some lie between.", "The hybrid's gaps of these glasses can miss those of real films by about 2 eV either way. Silica's is 9.9 eV against a measured 8.9 (Afanas'ev and Stesmans, 2000), and MgO's barriers on GaN are 2.3 eV for holes and 0.1 for electrons, against a measured 1.2 and 2.8 (Supardan and colleagues, 2019)."], "quench_ps": 13.8, "partly_crystallised": false, "density_g_cm3": 4.758, "optical_permittivity_zz": 3.947, "gap_ev": {"r2scan": 3.042, "hse06": 3.822, "dielectric_dependent_pbe0": 4.574, "dielectric_dependent_pbe0_with_vibrations": 4.448}, "cations": {"Al": {"anions_around": 4.0, "median_bond_angstrom": 1.781}, "Y": {"anions_around": 5.868, "median_bond_angstrom": 2.288}}, "largest_force_left_ev_angstrom": 0.049, "structure_from_learned_potential": {"lattice_angstrom": [[11.639, 0.0, 0.0], [0.0, 11.639, 0.0], [0.0, 0.0, 11.639]], "sites_fractional": [["Al", 0.5641, 0.2816, 0.0961], ["Y", 0.0413, 0.6939, 0.5023], ["O", 0.7704, 0.5466, 0.3621], ["Y", 0.5101, 0.7923, 0.2646], ["Y", 0.4044, 0.1017, 0.559], ["O", 0.1914, 0.8881, 0.6683], ["O", 0.9589, 0.0026, 0.869], ["Y", 0.0342, 0.9127, 0.2471], ["O", 0.3864, 0.6521, 0.6719], ["O", 0.978, 0.4961, 0.5328], ["Al", 0.3006, 0.9866, 0.2947], ["N", 0.2487, 0.1965, 0.6069], ["O", 0.7505, 0.2635, 0.7353], ["Y", 0.3418, 0.809, 0.5118], ["Y", 0.385, 0.5296, 0.5051], ["Y", 0.265, 0.8576, 0.0698], ["Y", 0.616, 0.2054, 0.8552], ["Y", 0.2419, 0.2801, 0.3312], ["O", 0.5306, 0.1344, 0.6981], ["O", 0.6677, 0.0123, 0.8847], ["Y", 0.3041, 0.4496, 0.0427], ["O", 0.8951, 0.5086, 0.8117], ["O", 0.6929, 0.3019, 0.0188], ["O", 0.607, 0.2332, 0.2332], ["O", 0.0323, 0.6213, 0.3228], ["Y", 0.0196, 0.6562, 0.0272], ["O", 0.451, 0.4135, 0.6288], ["N", 0.9607, 0.0915, 0.5745], ["Al", 0.5229, 0.125, 0.2973], ["O", 0.4355, 0.9268, 0.634], ["Y", 0.8537, 0.923, 0.5418], ["Y", 0.1239, 0.3512, 0.5754], ["N", 0.1472, 0.5337, 0.9608], ["Y", 0.6754, 0.3743, 0.3511], ["Y", 0.8484, 0.2107, 0.113], ["O", 0.3715, 0.1261, 0.2688], ["O", 0.5379, 0.1645, 0.4426], ["O", 0.9304, 0.3083, 0.9762], ["N", 0.3205, 0.8306, 0.2949], ["Y", 0.0735, 0.379, 0.8728], ["Y", 0.2564, 0.6083, 0.8092], ["O", 0.8819, 0.8439, 0.1614], ["O", 0.4416, 0.8223, 0.0859], ["O", 0.4911, 0.1659, 0.0276], ["Y", 0.6815, 0.1651, 0.5714], ["Y", 0.0438, 0.8557, 0.7943], ["O", 0.0616, 0.2929, 0.3921], ["O", 0.3367, 0.5589, 0.2009], ["O", 0.5597, 0.9867, 0.2431], ["Y", 0.9111, 0.1769, 0.4021], ["Y", 0.5451, 0.6891, 0.9944], ["O", 0.3251, 0.9986, 0.9515], ["Y", 0.3461, 0.3055, 0.7478], ["Y", 0.7541, 0.965, 0.258], ["O", 0.483, 0.4029, 0.1211], ["O", 0.2004, 0.0103, 0.1772], ["Y", 0.5509, 0.9717, 0.0281], ["O", 0.7621, 0.051, 0.4265], ["O", 0.7461, 0.0555, 0.0924], ["Y", 0.6655, 0.6679, 0.4868], ["O", 0.9483, 0.7661, 0.6574], ["O", 0.5057, 0.3524, 0.8456], ["O", 0.2493, 0.287, 0.9195], ["O", 0.9944, 0.3062, 0.7114], ["O", 0.2369, 0.3085, 0.1553], ["O", 0.7091, 0.792, 0.6288], ["O", 0.2504, 0.4239, 0.4394], ["Y", 0.6073, 0.9261, 0.7241], ["Y", 0.3387, 0.8916, 0.7978], ["Y", 0.7953, 0.456, 0.9638], ["Y", 0.9037, 0.14, 0.7478], ["O", 0.872, 0.5615, 0.0956], ["O", 0.5108, 0.4673, 0.3642], ["O", 0.2876, 0.0008, 0.4447], ["O", 0.8423, 0.3195, 0.2641], ["N", 0.5827, 0.6294, 0.1779], ["O", 0.9292, 0.0773, 0.2421], ["O", 0.7579, 0.0268, 0.6705], ["O", 0.9145, 0.7609, 0.9019], ["O", 0.6735, 0.593, 0.8841], ["Y", 0.8069, 0.6713, 0.76], ["Y", 0.9475, 0.4623, 0.3487], ["Al", 0.4834, 0.5183, 0.2223], ["Y", 0.2135, 0.6662, 0.2846], ["O", 0.78, 0.3069, 0.4919], ["O", 0.2001, 0.7854, 0.8889], ["O", 0.7054, 0.7969, 0.3477], ["O", 0.208, 0.4409, 0.7249], ["N", 0.0215, 0.8791, 0.4334], ["O", 0.7016, 0.5485, 0.6403], ["Y", 0.8435, 0.4128, 0.6478], ["Y", 0.2968, 0.1587, 0.0538], ["O", 0.4061, 0.5714, 0.9114], ["O", 0.675, 0.8219, 0.0618], ["Y", 0.8213, 0.9176, 0.9847], ["Y", 0.5338, 0.5188, 0.7594], ["Y", 0.7661, 0.6781, 0.2038], ["Y", 0.1312, 0.0215, 0.5506], ["O", 0.5081, 0.8391, 0.8608], ["O", 0.2244, 0.6687, 0.4786], ["O", 0.1213, 0.7632, 0.1437], ["O", 0.4867, 0.7049, 0.4454]]}, "structure_after_r2scan": {"lattice_angstrom": [[11.698, 0.173, -0.077], [0.173, 11.332, 0.169], [-0.077, 0.169, 11.681]], "sites_fractional": [["Al", 0.5665, 0.289, 0.0871], ["Y", 0.0542, 0.6807, 0.5125], ["O", 0.7666, 0.5475, 0.356], ["Y", 0.5058, 0.7976, 0.2725], ["Y", 0.3895, 0.1314, 0.5497], ["O", 0.1941, 0.829, 0.6506], ["O", 0.9569, 0.998, 0.8703], ["Y", 0.033, 0.9143, 0.2413], ["O", 0.4017, 0.6257, 0.6652], ["O", 0.9574, 0.518, 0.5317], ["Al", 0.2919, 0.0042, 0.2959], ["N", 0.2566, 0.1422, 0.6838], ["O", 0.7532, 0.263, 0.7333], ["Y", 0.3608, 0.775, 0.5361], ["Y", 0.3888, 0.4876, 0.5059], ["Y", 0.2596, 0.8735, 0.0484], ["Y", 0.6284, 0.2035, 0.8563], ["Y", 0.2209, 0.2655, 0.3269], ["O", 0.5298, 0.1334, 0.6993], ["O", 0.6656, 0.0057, 0.8808], ["Y", 0.2912, 0.4676, 0.0441], ["O", 0.8951, 0.5076, 0.8074], ["O", 0.6989, 0.3105, 0.0186], ["O", 0.6118, 0.2357, 0.2259], ["O", 0.0501, 0.6146, 0.3223], ["Y", 0.0153, 0.6637, 0.0426], ["O", 0.4715, 0.3858, 0.6365], ["N", 0.98, 0.0741, 0.5789], ["Al", 0.5244, 0.1293, 0.2904], ["O", 0.4222, 0.9396, 0.6144], ["Y", 0.8504, 0.9162, 0.542], ["Y", 0.1384, 0.2913, 0.5985], ["N", 0.1416, 0.5594, 0.9442], ["Y", 0.6804, 0.3741, 0.342], ["Y", 0.8582, 0.2158, 0.1129], ["O", 0.3759, 0.1331, 0.2542], ["O", 0.5388, 0.1587, 0.4365], ["O", 0.9392, 0.3183, 0.9783], ["N", 0.3248, 0.8527, 0.3423], ["Y", 0.0731, 0.3939, 0.866], ["Y", 0.2597, 0.6287, 0.7986], ["O", 0.883, 0.8408, 0.1574], ["O", 0.4297, 0.8259, 0.0953], ["O", 0.4993, 0.1693, 0.0232], ["Y", 0.6732, 0.1712, 0.57], ["Y", 0.0381, 0.8485, 0.7927], ["O", 0.0582, 0.3041, 0.4131], ["O", 0.3319, 0.5665, 0.2093], ["O", 0.5634, 0.9892, 0.2361], ["Y", 0.914, 0.1762, 0.4062], ["Y", 0.5355, 0.6915, 0.994], ["O", 0.328, 0.025, 0.954], ["Y", 0.3564, 0.2973, 0.773], ["Y", 0.7539, 0.9709, 0.2549], ["O", 0.469, 0.4021, 0.116], ["O", 0.1999, 0.0182, 0.1714], ["Y", 0.5378, 0.9731, 0.0196], ["O", 0.7678, 0.0549, 0.4242], ["O", 0.7574, 0.062, 0.0855], ["Y", 0.6731, 0.6641, 0.4846], ["O", 0.9439, 0.7652, 0.6548], ["O", 0.5142, 0.3535, 0.8597], ["O", 0.2549, 0.3099, 0.9308], ["O", 0.9958, 0.3004, 0.7147], ["O", 0.2198, 0.3252, 0.1566], ["O", 0.7024, 0.7959, 0.6244], ["O", 0.2958, 0.3203, 0.4829], ["Y", 0.5941, 0.933, 0.719], ["Y", 0.3174, 0.9569, 0.7787], ["Y", 0.8, 0.4627, 0.9634], ["Y", 0.9065, 0.1321, 0.7424], ["O", 0.8717, 0.5617, 0.1013], ["O", 0.5054, 0.4482, 0.3595], ["O", 0.2328, 0.0836, 0.4135], ["O", 0.8491, 0.3198, 0.266], ["N", 0.5764, 0.6239, 0.1764], ["O", 0.9342, 0.0814, 0.2457], ["O", 0.7583, 0.027, 0.6657], ["O", 0.9131, 0.7573, 0.9017], ["O", 0.6704, 0.6024, 0.8825], ["Y", 0.803, 0.6743, 0.7567], ["Y", 0.9461, 0.4683, 0.3524], ["Al", 0.4763, 0.5131, 0.2217], ["Y", 0.2204, 0.6839, 0.2941], ["O", 0.7826, 0.3064, 0.4915], ["O", 0.2064, 0.8186, 0.8773], ["O", 0.7016, 0.7995, 0.3424], ["O", 0.2133, 0.4293, 0.7172], ["N", 0.0181, 0.8636, 0.4254], ["O", 0.7011, 0.547, 0.6436], ["Y", 0.8464, 0.4136, 0.6456], ["Y", 0.3043, 0.1758, 0.0642], ["O", 0.3997, 0.5814, 0.9098], ["O", 0.6683, 0.8208, 0.0592], ["Y", 0.8146, 0.9172, 0.981], ["Y", 0.5393, 0.5152, 0.7576], ["Y", 0.7559, 0.6803, 0.1979], ["Y", 0.1318, 0.9753, 0.5305], ["O", 0.4825, 0.8621, 0.8552], ["O", 0.2392, 0.6333, 0.4787], ["O", 0.1301, 0.7749, 0.1419], ["O", 0.4971, 0.6846, 0.4429]]}, "run_times": ["r²SCAN and HSE06 on the channel's crystal in our DFT code (8 atoms): 8 s on 16 vCPUs (Intel Xeon).", "melt, quench and vibrations of the glass with PET-MAD, 6 runs (102 atoms): 2,428 to 3,088 s each on 4 vCPUs (AMD EPYC).", "r²SCAN relaxation of the glass in our DFT code, 6 runs (102 atoms): 143 to 915 s each on 16 vCPUs (AMD EPYC, Intel Xeon).", "levels of the glass in our DFT code, once with HSE06 and twice with dielectric-dependent PBE0, 6 runs (102 atoms): 200 to 409 s each on 16 vCPUs (AMD EPYC, Intel Xeon).", "melt and quench of the insulator on the channel with PET-MAD, 10 runs (274 atoms): 835 to 1,970 s each on 16 vCPUs (AMD EPYC, Intel Xeon).", "r²SCAN relaxation of the stack in our DFT code, 10 runs (370 atoms): 200 to 392 s each on 16 vCPUs (AMD EPYC, Intel Xeon)."]}